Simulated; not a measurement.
{"formula": "Na2CaLuF8", "space_group": "I-4m2", "property": "Bader charges", "method": {"name": "r²SCAN, with Bader's analysis of the density", "program": "our DFT code", "known_error": "In our tests on over 100 crystals, our DFT code's and VASP's mean charges of an element differed by 0.01 e in the median, and by about 0.3 e at most, in perchlorates, where our DFT code's match a calculation with all the electrons."}, "notes": ["A Bader charge is not an oxidation state: in a salt it's usually smaller, and in an alloy it also counts how the atoms share the space.", "Our own script averages the atoms' charges, and gives any maximum of the density on a bond between two like atoms of a non-metal or metalloid to those atoms.", "Electrons between the atoms, as in an electride, count as an atom's unless the density has a maximum there.", "The remaining notes are on the crystal's structure and ground state.", "Without a U, r²SCAN can turn an insulating oxide or halide with moments into a metal.", "r²SCAN can give a metal moments that are too large, or that the real one lacks, and can choose the wrong order."], "caution": "The crystal's structure or ground state is in some doubt; see the notes after the results.", "structure": {"cell": {"a": 5.37, "c": 10.707}, "sites": [["Na", "2a", 0, 0, 0], ["Na", "2c", 0, 0.5, 0.25], ["Ca", "2b", 0, 0, 0.5], ["Lu", "2d", 0, 0.5, 0.75], ["F", "16j", 0.2338, 0.2605, 0.6297]], "relaxed_in": "r²SCAN", "starting_structure": "a calculated one from the Alexandria database"}, "values": {"mean_charges_e": {"Na": 0.91, "Ca": 1.7, "Lu": 2.47, "F": -0.75}, "mean_basin_volumes_Å3": {"Na": 7.9, "Ca": 11.2, "Lu": 11.0, "F": 14.5}}, "ground_state": {"method": "r²SCAN", "program": "our DFT code", "energy_above_hull_meV_per_atom": 53, "magnetic_order": "ferromagnetic", "kind_of_order_is_decided_in_this_method": false}, "notes_on_the_results": {"notes": ["The remaining notes are on the crystal's structure and ground state.", "The Lu ions lie on a symmetry axis and, by a rough count from the net moment, may have their d level partly filled. Uniform strains that split it led to no clearly lower state, but no run started from a Jahn–Teller distortion that alternates from ion to ion. So r²SCAN could have missed a gap that needs such a distortion, or an order of the orbitals or charges.", "The ground state's Fermi level lies about 0.3 eV below a gap of about 7.8 eV, with 1 hole between them for every 12 atoms."]}, "run_times": {"this_property": ["Our DFT code, r²SCAN single point with Bader charges (12 atoms, 600 k-points, spin-polarised): 69 s on 16 vCPUs (Intel Xeon)."]}}